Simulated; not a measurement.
{"defect": "a dangling bond on O, backed by one Hf", "passivant": "Cl in place of the O", "place": "2.0 Å into the amorphous HfO₂ from interface 1, monolayer WS₂ under amorphous HfO₂", "stack": "amorphous HfO₂ on monolayer WS₂", "series": ["one dangling bond's passivants (at H194, a dangling bond on O, backed by one Hf) in a stack of amorphous HfO₂ on monolayer WS₂, by the passivant", "Cl in place of the O on the dangling bonds in a stack of amorphous HfO₂ on monolayer WS₂", "Cl in place of the X (X is the site's own atom), at the dangling bond that H194 leaves in a stack of amorphous HfO₂ on monolayer MoS₂, and in stacks of the same bonding, by the sheet's metal"], "model": "The clean cell has 198 atoms and is 12.7 × 11.0 Å in the plane. It repeats 6 Å of monolayer WS₂ and 13 Å of amorphous HfO₂, with no vacuum. The periodic stack alternates unstrained monolayer WS₂ with amorphous HfO₂, whose outermost O atoms are 11 Å apart, across van der Waals gaps. One S atom has a weak bond of 2.9 Å to an exposed Hf. The oxide's faces have 2.9 hydroxyl groups per nm². The oxide was melted and quenched alone, between flat walls, on the learned potential NEP89, and then annealed on the learned potential PET-MAD, while a restraint kept the film from polarising along the normal. This one was chosen from 8 that r²SCAN+rVV10 relaxed, by their energies, gaps, built-in fields and odd coordinations. It was made with Mo, of which W then replaced all. r²SCAN+rVV10 aged it by keeping whichever of 294 local disturbances lowered it without ordering the glass further, and relaxed its atoms and its period. It is one model of many possible local structures.", "method": "Plane-wave PAW DFT in our DFT code, with waves that fade out about a cutoff of 510 eV and end at 561, the one k-point (¼, ¼, ¼) and 0.01 eV of Gaussian smearing. The meta-GGA r²SCAN and the screened hybrid HSE06 each relaxed all the atoms, at a fixed lattice. In this stack r²SCAN has rVV10 and HSE06 has D3(BJ), and the others have no dispersion. In the model that corrects for periodic images, the sheet has its bulk crystal's permittivities over one layer's spacing, and a further 0.6 Å of vacuum, with smoothed edges, parts it from the insulator on each side. That width was fitted to the far atoms' potentials in 58 charged states of such stacks with glasses, and in five with h-BN. The learned potential PET-MAD, which knows no charge, relaxed 20 starts of the bare defect and 11 with the passivant, and proposed their forms. Rough neutral single points, and then the relaxed states' orbitals, suggested which charges could be stable with the Fermi level between about -1.3 and 3.7 eV on HSE06's scale below. No charge past ±4 was tried, nor past ±2 in a cell that differs from the clean one only by an O atom or an added H. r²SCAN relaxed the likeliest forms, and any that were built by rule, with the charge +2, +1, 0 or −1 when bare and +2, +1 or 0 with the passivant. HSE06 relaxed the lowest of them, and further starts. Each charge's lowest state was then solved again with a free spin and a search for lower electronic states. A charge counts only if it stays at the defect, and its periodic images are removed by this study's own solution of Komsa and Pasquarello's model for layered dielectrics. The single points are only of the charges that HSE06 holds. So small a cell can't show a shallow level. A layer's band edges are calculated apart, in the same functional on a k-mesh, and lined up by the potential at its inner atoms. They are the bulk material's, and lack a thin layer's confinement, though a monolayer's are those of the lone sheet. A crystal's have r²SCAN's shift from spin–orbit coupling, which nothing else has, and a glass's lie in the tails of its bands. No energy has vibrations or temperature.", "known_errors": "Against 10 measured activation energies of H₂'s reaction with dangling bonds and of the H's loss, with zero-point terms, HSE06 was 0.35 eV off on average (16% of their size). That missed our marks, but beat predicting no change between like cases. The others' mean misses were: HISS 0.36 eV (17%), r²SCAN 0.39 eV (18%). At the Si and Ge of a channel, its barriers counted from H₂ in the gas were on average 0.33 eV too low (21%), and its energies to free an H atom 0.48 eV too high (18%). Some of the measured barriers count from H₂ dissolved in the oxide, which could move that first error by 0.1 eV (6%) either way. Those are all in Si, SiGe, SiC or SiO₂, and no other material's, passivant's or step's energy was checked. r²SCAN's anharmonic X–H stretches were on average 2.6% from 12 measured ones, some of them on free surfaces. That failed our check, as it did no better between like cases than predicting no change. Against 10 measured levels of dangling bonds at Si and SiC under SiO₂, HSE06 was 0.58 eV off on average (28% of the gap). That failed our check, as it did no better between like cases than predicting no change. On Si its +1/0 levels were on average 0.31 eV too low (28%), and its 0/−1 levels 0.13 eV too high (12%). On SiC those of a C adatom over a second-layer C, which may not be the measured centre, were 2.01 eV too high (62%). Against 46 measured levels of main-group defects in bulk crystals, placed in the middle of such stacks' channels, HSE06 gave a value for 43, and was 0.13 eV off on average (7% of the gap). That missed our marks, but beat predicting no change between like cases. Against 24 measured levels of transition metals placed likewise, HSE06 was 0.18 eV off on average (13% of the gap). That passed our check. Against 9 measured levels in insulators, which are less surely assigned, HSE06 gave a value for 7, and was 0.54 eV off on average (8% of the insulator's calculated gap), mostly too low. That missed our marks, but beat predicting no change between like cases. Against 36 measured valence offsets at insulators, HSE06 was 0.73 eV off on average (36% of their size), mostly too low. That missed our marks, but beat predicting no change between like cases. HSE06's isotropic hyperfine couplings were a median of 22% from 9 measured ones. That missed our marks, but beat predicting no change between like cases. A 4×4 k-mesh moved r²SCAN's formation energies of seven defects by up to 0.03 eV (about 1%) in a stack on Si that is 12 Å wide, and a Si vacancy's by 0.18 eV (about 5%) in one of 11 Å. The search for forms had one round unless the method says two, and it can miss a lower one, above all in a glass. After one round, a harder search put some charge over 0.1 eV lower in r²SCAN in 18 of 70 random defects, by 0.55 eV on average (19% of those formation energies) and up to 1.3. After two, a third round did so in 8 of 50 others, by 0.47 eV on average (23% of those formation energies) and up to 1.0. A state with fewer than two unpaired electrons had our DFT code's light search for lower electronic states, and its standard one lowered none of 180 such states. In 139 defects, VASP's r²SCAN levels on the same structures differed by 0.02 eV on average (0.8% of the first layer's HSE06 gap). In 73 cases drawn at random, a wider search from another seed found a passivated form over 0.1 eV lower in r²SCAN for 21, by up to 3.44 eV (74% of its binding energy). In 69 cases, VASP's r²SCAN binding energy on the same structures differed by 0.03 eV on average (0.5%).", "notes": ["Bare: The defect may have further levels in its own layer's wider gap, since a charge whose orbital lies in the bands of monolayer WS₂ can't be kept on it here.", "With the passivant: Other charges were tried only in r²SCAN, which gave none that HSE06 took up. This cell can't show a shallow level.", "With the passivant: The defect may have further levels in its own layer's wider gap, since a charge whose orbital lies in the bands of monolayer WS₂ can't be kept on it here."], "conventions": "Edges, levels and orbitals count from each functional's own valence edge of monolayer WS₂, where that layer comes nearest to the bare defect. A built-in field makes that edge vary with depth, which moves any energy that changes the charge. A binding energy is what it takes to remove the passivant, and a reaction energy is negative where passivation gives energy off. An energy at an edge or at mid-gap has the Fermi level there in monolayer WS₂, and each defect in its lowest held charge. Atoms keep their numbers in the clean stack, added ones follow those, and z runs across the layers. Each near atom is at its periodic image nearest the defect, so a bond may cross the cell's edge. An IAO charge is an atom's charge in our DFT code's intrinsic atomic orbitals.", "band_edges_eV": {"HSE06": {"monolayer WS₂": {"valence": 0.0, "conduction": 2.07}, "amorphous HfO₂": {"valence": -1.27, "conduction": 4.28}}, "HISS": {"monolayer WS₂": {"valence": 0.0, "conduction": 2.15}, "amorphous HfO₂": {"valence": -1.72, "conduction": 4.63}}, "TASK": {"monolayer WS₂": {"valence": 0.0, "conduction": 1.78}, "amorphous HfO₂": {"valence": -0.73, "conduction": 4.59}}, "r²SCAN": {"monolayer WS₂": {"valence": 0.0, "conduction": 1.71}, "amorphous HfO₂": {"valence": -0.8, "conduction": 3.62}}}, "reaction_energy_at_mid-gap_eV": {"exchanging atoms with Cl₂ molecules and O₂ molecules": {"HSE06": -1.07, "HISS": -0.81, "r²SCAN": -0.64}}, "effect on the gap of monolayer WS₂": {"bare, it has a deep level in the gap; with the passivant, it is neutral across the gap": ["HSE06", "HISS", "r²SCAN"]}, "lowest_held_charges_as_the_Fermi_level_rises_through_that_gap": {"bare": {"HSE06": ["+1", "−1"], "HISS": ["+1", "−1"], "TASK": ["0", "−1"], "r²SCAN": ["0", "−1"]}, "passivated": {"HSE06": ["0"], "HISS": ["0"], "r²SCAN": ["0"]}}, "charge_transition_levels_eV": {"bare": {"+1/0, which are never the lowest together in HSE06": {"HSE06": 0.47, "HISS": 0.55, "TASK": -0.1, "r²SCAN": -0.11}, "+1/−1": {"HSE06": 0.44, "HISS": 0.55, "TASK": 0.02, "r²SCAN": 0.05}, "0/−1, which are never the lowest together in HSE06": {"HSE06": 0.41, "HISS": 0.55, "TASK": 0.14, "r²SCAN": 0.21}}, "passivated": "No deep level was found."}, "agreement_of_the_functionals": {"all_give_the_reaction_with_the_elements_one_sign": true, "all_give_one_effect_on_the_gap": true}, "bare_at_mid-gap_in_HSE06": [{"charge": "−1", "net_spin_moment_mu_B": 0, "atoms": [{"atom": "O121", "bonds_angstrom": {"Hf79": 1.886, "Hf77": 2.067}, "bond_angles_degrees": [144.2], "iao_charge": -0.73, "iao_charge_in_the_clean_stack": -0.77}], "new_bonds_angstrom": {"Hf52–O143": 2.26, "Hf58–O159": 2.49, "Hf63–O168": 2.79, "Hf77–O121": 2.07}, "largest_move_of_a_host_atom_angstrom": {"within 5 Å": 1.13, "beyond": 0.29}, "localised_orbitals": [{"eV": -0.51, "spin": "both", "filling": 1.0, "share_on_the_near_atoms": 0.65, "largest_shares": {"O121": 0.33, "O138": 0.1, "O183": 0.08}}], "included_correction_for_periodic_images_eV": 0.04}], "passivated_in_HSE06": [{"charge": "0", "net_spin_moment_mu_B": 0, "atoms": [{"atom": "Cl199", "bonds_angstrom": {"Hf79": 2.378}, "iao_charge": -0.39}], "new_bonds_angstrom": {"Hf79–Cl199": 2.38}, "largest_move_of_a_host_atom_angstrom": {"within 5 Å": 0.27, "beyond": 0.25}, "included_correction_for_periodic_images_eV": 0.0, "near_atoms_angstrom": {"Cl199": [0.0, 0.0, 0.0], "Hf79": [0.44, 0.86, 2.17], "O183": [-1.57, -2.51, 0.57], "S36": [1.0, 0.77, -2.74], "O170": [0.75, 2.73, 1.27], "O120": [0.66, -1.91, 2.36], "O167": [2.29, 0.13, 2.23], "O138": [-3.19, 0.34, 0.39], "O141": [-1.51, 1.78, 2.35], "S21": [-0.6, -1.98, -2.68], "S24": [-2.19, 0.76, -2.67], "H191": [2.21, -2.84, -0.08], "Hf77": [-3.21, -1.55, 1.04], "O100": [-0.31, -0.05, 3.9], "Hf53": [-0.25, -3.67, 1.43], "O155": [2.15, -3.45, 0.67], "Hf59": [2.8, -1.89, 2.38]}}], "charges_tried_and_not_held_with_the_passivant": {"r²SCAN": {"+2": "a hole lay in the stack's own filled states, wholly or in part", "+1": "a hole lay in the stack's own filled states, wholly or in part"}}, "run_times": ["r²SCAN relaxation in our DFT code, 11 runs (197 to 198 atoms): 143 to 771 s each on 16 vCPUs (AMD EPYC, Intel Xeon).", "search of the defect's forms with the learned potential PET-MAD, 2 runs (197 atoms): 126 to 137 s each on 16 vCPUs (AMD EPYC, Intel Xeon).", "r²SCAN single point with a search for lower states in our DFT code, 4 runs (197 to 198 atoms): 217 to 587 s each on 16 vCPUs (AMD EPYC, Intel Xeon).", "r²SCAN rough single points on the proposed forms in our DFT code, 3 runs (197 atoms): 93 to 185 s each on 16 vCPUs (AMD EPYC, Intel Xeon).", "HSE06 relaxation in our DFT code, 3 runs (197 to 198 atoms): 646 to 1,190 s each on 16 vCPUs (AMD EPYC).", "HSE06 single point with a search for lower states in our DFT code, 4 runs (197 to 198 atoms): 56 to 65 s each on one H200.", "HSE06 relaxation in our DFT code, 2 runs (197 atoms): 54 to 61 s each on one H200.", "HISS single point with a search for lower states in our DFT code, 3 runs (197 atoms): 69 to 70 s each on one H200.", "HISS single point with a search for lower states in our DFT code, 2 runs (197 to 198 atoms): 74 to 91 s each on one H100.", "TASK single point with a search for lower states in our DFT code, 4 runs (197 to 198 atoms): 264 to 744 s each on 16 vCPUs (AMD EPYC, Intel Xeon).", "r²SCAN relaxation in our DFT code, 6 runs (197 atoms): 15 to 32 s each on one H100.", "r²SCAN single point with a search for lower states in our DFT code (197 atoms): 17 s on one H100.", "HSE06 relaxation in our DFT code (197 atoms): 30 s on one H100.", "HSE06 single point with a search for lower states in our DFT code (197 atoms): 55 s on one H100."]}